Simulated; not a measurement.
{"formula": "BeSnAsP", "space_group": "Cc", "property": "piezoelectric response", "method": {"name": "r²SCAN, from the Berry phases and stresses of strained cells, the Born charges and the vibrations at Γ, at 0 K", "program": "dft", "known_error": "In our tests of r²SCAN on three crystals like wurtzite, d₃₃ was 2 to 20% from the measured one, and a soft crystal's coefficients, or those whose electrons' and atoms' parts largely cancel, can be much further off."}, "notes": ["The coefficients are the independent ones of one domain, in Voigt's notation, with x along a and y in the plane of a and b. e is for a held strain, and d for a free crystal.", "The values leave out spin–orbit coupling."], "caution": "Some of these results are doubtful; see the notes after them.", "values": {"largest_longitudinal_e_C_per_m2": 0.12, "largest_longitudinal_d_pC_per_N": 0.8, "largest_shear_d_pC_per_N": 1.1, "size_of_hydrostatic_d_pC_per_N": 0.7, "largest_longitudinal_g_mV_m_per_N": 7.5, "largest_thickness_coupling_k2_percent": 0.1, "largest_shear_thickness_coupling_k2_percent": 0.1, "largest_clamped_film_e31f_C_per_m2": 0.09, "largest_harvesting_figure_GPa": 0.1, "e_C_per_m2": {"e11": -0.05, "e12": -0.05, "e13": -0.05, "e15": -0.07, "e24": 0.06, "e26": 0.01, "e31": -0.06, "e32": 0.05, "e33": 0.0, "e35": -0.01}, "d_pC_per_N": {"d11": -0.3, "d12": -0.2, "d13": -0.2, "d15": -1.1, "d24": 1.0, "d26": 0.2, "d31": -0.4, "d32": 0.4, "d33": 0.1, "d35": -0.2}, "elastic_constants_GPa": {"C11": 150, "C12": 22.3, "C13": 48.1, "C22": 151, "C23": 48.0, "C33": 122, "C44": 62.0, "C55": 62.2, "C66": 36.4, "C15": -0.8, "C25": 0.8, "C35": -0.3, "C46": 0.2}}, "structure": {"cell": {"a": 7.8, "b": 7.793, "c": 6.754, "beta": 125}, "sites": [["Be", "4a", 0, 0.1161, 0], ["Sn", "4a", 0.0118, 0.3711, 0.4994], ["As", "4a", 0.354, 0.152, 0.2493], ["P", "4a", 0.406, 0.4002, 0.7498]], "relaxed_in": "r²SCAN", "starting_structure": "a calculated one from the Open Quantum Materials Database"}, "ground_state": {"method": "r²SCAN", "program": "dft", "energy_above_hull_meV_per_atom": 5, "magnetic_order": "none"}, "notes_on_the_results": {"notes": ["The longitudinal e is largest in size along (x, y, z) = (0.85, 0.00, 0.53), at −0.12 C/m². Of that, −0.67 comes from the electrons with the atoms held, and +0.55 from the atoms' shifts.", "A plate's most nearly longitudinal thickness vibration has a coupling k² of up to 0.1%, with the plate's normal along (x, y, z) = (0.85, 0.00, 0.53). Along it, the static permittivity with the cell held is 12.7, and the stiffness against stretching is 156 GPa. A shear thickness vibration's k² is up to 0.1%, with the normal along (x, y, z) = (−1.00, 0.00, 0.03). Its motion is along (x, y, z) = (0.04, 0.00, 1.00), with an e of 0.07 C/m² in size and a stiffness at zero field of 62.1 GPa. The static permittivity along that normal is 12.5.", "In a film that its substrate holds in the plane, the transverse coefficient e₃₁,f, which is the charge on its faces for a stretch in the plane, is up to 0.09 C/m² in size, with the film's normal along (x, y, z) = (0.74, 0.68, 0.00). With that normal, e₃₁,f is −0.09 C/m² for a stretch along (x, y, z) = (0.49, −0.54, 0.69), against +0.04 for one across that. Of the −0.09, −0.53 comes from the electrons with the atoms held, and +0.44 from the atoms' shifts. The harvesting figure e₃₁,f²/ε is up to 0.1 GPa, with the normal along (x, y, z) = (0.75, 0.66, −0.04), where the film's relative permittivity is 12.5.", "In size, the largest longitudinal d is 0.8 pC/N, along (x, y, z) = (0.84, 0.00, 0.54). The largest voltage coefficient g of a plate with electrodes on its faces, which is d over the free crystal's permittivity, both along its normal, is 7.5 mV m/N, along (x, y, z) = (0.84, 0.00, 0.54). The largest shear coefficient of any cut is 1.1 pC/N in size, with the field along a, and the shear in a plane that contains the field. The hydrostatic coefficient, which is the polarisation that an equal pressure on all sides gives, is 0.7 pC/N in size.", "The electrons' and the atoms' parts largely cancel, so e and the figures that follow from it are rough.", "The remaining notes are on the crystal's structure and ground state.", "At its size, the gap in r²SCAN is typically 20 to 40% too narrow, by our tests, and can be under half the real one."]}, "run_times": {"this_property": ["r²SCAN DFPT Γ-point phonons, permittivity and Born charges with their ground state (8 atoms, 128 k-points, 432-point k-mesh for the density and further k-points of its own for the field's response): 1.9 min on 16 vCPUs (AMD EPYC).", "r²SCAN single point with Berry-phase polarisation, 9 runs (8 atoms, 180 k-points): 35 to 54 s each on 4 vCPUs (AMD EPYC), summing to 6.6 min.", "Together these used 56 vCPU-minutes."]}}